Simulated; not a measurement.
{"formula": "K3LaPu2Se6", "space_group": "C2/m", "property": "relaxed structure and formation energy", "method": {"name": "r²SCAN+rVV10", "program": "dft", "known_error": "On compounds of Pa to Cm in our tests, with or without rVV10, it missed over 50 measured formation enthalpies by 0.07 to 0.08 eV per atom and 147 volumes by 2.2% on average. Its competing phases and elements may have used any of our builds. Put on one zero, their energies agreed within 0.13 meV per atom in nine of ten, but about one magnetic run in fifty ended in another state."}, "notes": ["A learned potential took the relaxation's first steps, and DFT finished it. No distortion of lower symmetry was looked for, except any that an order of spins or orbitals brings, so the crystal may be unstable against one.", "The hull is built from a list of measured and predicted phases of these elements, in the same method. Most of those were relaxed by a learned potential and then loosely by DFT, which in a few left the potential's cell as it was.", "In our tests the cohesive energies of Th to Cm missed by up to 1 eV per atom.", "The density takes Pu's mass number as 244.", "A label such as K1 counts that element's sites, in the structure's order.", "The formation energy is relative to bcc K, double hcp La, distorted δ-Pu (not its usual form, antiferromagnetic in r²SCAN+rVV10, unlike the real metal) and trigonal Se.", "Our list of phases has no other structure of this formula, so none was compared.", "A partly filled 5f shell has several states in r²SCAN, and a calculation can end in one that is up to 0.1 eV per atom above the lowest, with another gap and another ranking of the magnetic orders.", "The moments on plutonium are the spins alone, without the orbital moment, which opposes the spin and is usually as large or larger. The real moments on plutonium, and their order, may be quite different, or they may vanish. With five 5f electrons plutonium's real moment is about 1 μB at most, and with six it is zero, so a larger spin here doesn't mean a larger real moment.", "Plutonium has no stable isotope, so this crystal is radioactive.", "Its gap is called direct or indirect in the zone of the magnetic cell, which is 4 times as large as the crystal's primitive cell and folds its bands. r²SCAN puts the filled 5f levels of plutonium too high and the empty ones too low, so the real gap may be much wider than r²SCAN's.", "r²SCAN+rVV10 can choose the wrong magnetic order, or give one to a crystal that really has none."], "caution": "Some of these results are doubtful; see the notes after them.", "structure": {"cell": {"a": 7.515, "b": 13.013, "c": 7.924, "beta": 108.47}, "sites": [["K", "2a", 0, 0, 0], ["K", "4g", 0, 0.3345, 0], ["La", "2d", 0, 0.5, 0.5], ["Pu", "4h", 0, 0.1668, 0.5], ["Se", "4i", 0.2309, 0, 0.7121], ["Se", "8j", 0.2408, 0.33, 0.712]], "relaxed_in": "r²SCAN+rVV10", "before_relaxation": {"source": "a calculated one from the Alexandria database", "space_group": "C2/m", "cell": {"a": 7.519, "b": 13.024, "c": 8.048, "beta": 108.17}, "sites": [["K", "2a", 0, 0, 0], ["K", "4g", 0, 0.3346, 0], ["La", "2d", 0, 0.5, 0.5], ["Pu", "4h", 0, 0.1668, 0.5], ["Se", "4i", 0.2265, 0, 0.7073], ["Se", "8j", 0.2405, 0.3287, 0.7073]]}}, "values": {"formation_energy_eV_per_atom": -1.922, "energy_above_hull_meV_per_atom": 2, "cohesive_energy_eV_per_atom": 4.47, "band_gap_eV": 0.89, "gap_is_direct": true, "least_direct_gap_eV": 0.89, "density_g_per_cm3": 5.5, "volume_Å3_per_atom": 30.63, "magnetic_order": "antiferromagnetic", "kind_of_order_is_decided_in_this_method": true, "net_moment_μB_per_formula_unit": 0.0, "dimensions_of_bonding": 3, "is_polar": false, "nearest_neighbours_Å": {"Pu–Se": 2.95, "La–Se": 3.01, "K–Se": 3.27}, "neighbours": {"K1": "6 Se (2 at 3.27 and 4 at 3.33 Å) [KSe₆ octahedron, angles 81 to 99°]", "K2": "6 Se (2 at 3.28, 2 at 3.32 and 2 at 3.33 Å) [KSe₆ octahedron, angles 81 to 99°]", "La": "6 Se at 3.01 Å [LaSe₆ octahedron, angles 85 to 95°]", "Pu": "6 Se at 2.95 Å [PuSe₆ octahedron, angles 85 to 94°]", "Se1": "2 Pu at 2.95 Å, 1 La at 3.01 Å and 3 K (1 at 3.27 and 2 at 3.32 Å)", "Se2": "2 Pu at 2.95 Å, 1 La at 3.01 Å and 3 K (1 at 3.28 and 2 at 3.33 Å)"}, "lowest_mixture_of_other_formulas": [{"formula": "KPuSe2", "space_group": "R-3m", "share_of_atoms": 0.667, "formation_energy_eV_per_atom": -1.837, "structure_is_from": "Alexandria"}, {"formula": "KLaSe2", "space_group": "R-3m", "share_of_atoms": 0.333, "formation_energy_eV_per_atom": -2.097, "structure_is_by_analogy": true}], "energy_above_that_mixture_meV_per_atom": 2}, "notes_on_the_results": {"notes": ["Through its 6 Se, La shares edges with 6 Pu. Through its 6 Se, Pu shares edges with 3 La and 3 Pu. That count leaves out K.", "In its magnetic order, a distortion shifts atoms by up to 0.01 Å, which is averaged out in the structure that is given.", "A further run with spin–orbit coupling didn't finish."]}, "run_times": {"relaxation_and_ground_state": ["The learned potential PET-OMat, first guess at the structure, which DFT may not use (12 atoms): 16 s on 4 vCPUs (Intel Xeon).", "r²SCAN+rVV10 single point (12 atoms, 3×3×3 k-mesh, spin-polarised): 71 s on 4 vCPUs (AMD EPYC).", "r²SCAN+rVV10 single point, 18 runs (spin-polarised): from 36 s (12 atoms, 4×4×4 k-mesh, light settings) to 59 min (48 atoms, 48 k-points) on 16 vCPUs (Intel Xeon), summing to 94 min.", "r²SCAN+rVV10 relaxation, 4 runs (spin-polarised): from 2.9 min (12 atoms, 60 k-points, 6 steps) to 34 min (48 atoms, 18 k-points, 4 steps) on 16 vCPUs (Intel Xeon), summing to 45 min.", "r²SCAN+rVV10 single point with band energies, 3 runs (48 atoms, spin-polarised): from 21 min (12 k-points, bands at 16 k-points) to 1.7 h (48 k-points, bands at 83 k-points) on 16 vCPUs (Intel Xeon), summing to 3.5 h.", "r²SCAN+rVV10+SOC single point with band energies, unfinished (48 atoms, 12 k-points, bands at 16 k-points): 5.3 h on 16 vCPUs (Intel Xeon).", "Together these used 178 vCPU-hours."]}}